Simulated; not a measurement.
{"formula": "La2Ir4ZnSi3", "space_group": "P-4m2", "property": "orbital make-up of the electronic states", "method": {"name": "r²SCAN, with Löwdin's projections of the states", "program": "our DFT code", "known_error": "In our tests on 61 crystals, our DFT code and VASP agreed within 0.05 eV on a centre and 1 point on a share nine times in ten, but another choice of orbitals often changes a share by 10 to 60% of itself, and typically moves a centre by 0.1 eV, or by 0.3 for an early metal's d and 0.7 for a metal's p."}, "notes": ["Our DFT code projects the states on free atoms' orbitals, made orthogonal by Löwdin's method, and our own script averages over energy, so counts and shares are approximate.", "A shell's centre is the mean energy of the middle 80% of its filled states, over all its element's atoms, and its marks are the means around their 10% and 90% points. Its count includes its share of the bonds, so a formally empty shell has one too.", "In our tests against measurement (in arXiv:1505.05245 and arXiv:2007.11150), r²SCAN put the d states of Zn and Cd 1.6 to 3.2 eV too high.", "Energies are from the Fermi level, and states are counted down to −12 eV, or −17 for La 5d, Zn 3d and Si 3p. A shell may have gaps between its marks, so its centre is a mean and needn't be a level. Weight in a distant band can pull a mark far out, and the centre too.", "Densities of states are of both spins, and are converged to about 5%, except beside narrow peaks and in dips. Those at the Fermi level are averaged over about 0.1 eV, so beside a steep edge they take in its tail.", "The rest of the states lies in shells that aren't named, such as most elements' outer s, or in no orbital, as between the atoms. Most metals' empty p shells aren't projected on, so their neighbours' counts and shares take in part of that weight.", "The d shell of La is wide enough to take in part of the neighbours' states, so its weight in the filled states and at the Fermi level can be too high.", "The f shell of La is empty in the free atom, so its count is mixed in from other states, and its weight in the filled states and at the Fermi level depends much on the projection.", "These states are calculated without spin–orbit coupling, which would split Ir 5d."], "structure": {"cell": {"a": 4.193, "c": 10.105}, "sites": [["La", "2g", 0, 0.5, 0.2549], ["Ir", "1a", 0, 0, 0], ["Ir", "1b", 0.5, 0.5, 0], ["Ir", "2g", 0, 0.5, 0.6356], ["Zn", "1c", 0.5, 0.5, 0.5], ["Si", "1d", 0, 0, 0.5], ["Si", "2g", 0, 0.5, 0.8754]], "relaxed_in": "r²SCAN", "starting_structure": "a calculated one from the Alexandria database"}, "values": {"filled_shells": {"La 5d": {"electrons_per_atom": 2.2, "centre_eV": -3.13, "lower_mark_eV": -7.9, "upper_mark_eV": -0.3}, "La 4f": {"electrons_per_atom": 0.2, "centre_eV": -2.23, "lower_mark_eV": -5.3, "upper_mark_eV": -0.2}, "Ir 5d": {"electrons_per_atom": 8.1, "centre_eV": -3.16, "lower_mark_eV": -5.6, "upper_mark_eV": -1.5}, "Zn 3d": {"electrons_per_atom": 9.9, "centre_eV": -7.52, "lower_mark_eV": -7.6, "upper_mark_eV": -6.8}, "Si 3p": {"electrons_per_atom": 2.8, "centre_eV": -4.11, "lower_mark_eV": -7.0, "upper_mark_eV": -0.9}}, "states_at_the_fermi_level_per_eV_per_atom": 0.62, "mean_states_per_eV_per_atom_in_ranges_from_the_fermi_level": {"−1.5 to 0 eV": 0.44, "−0.3 to 0 eV": 0.56, "0 to 0.3 eV": 0.51, "0 to 1.5 eV": 0.51}, "shares_at_the_fermi_level_percent": {"Ir 5d": 29, "La 5d": 29, "Si 3p": 25, "La 4f": 3, "the rest": 14}, "states_at_the_fermi_level_per_eV_per_atom_of_its_element": {"La 5d": 0.89, "La 4f": 0.11, "Ir 5d": 0.45, "Zn 3d": 0.022, "Si 3p": 0.51}}, "ground_state": {"method": "r²SCAN", "program": "our DFT code", "energy_above_hull_meV_per_atom": 7, "magnetic_order": "none"}, "notes_on_the_results": {"notes": ["Within 1.5 eV of the Fermi level the density of states, per eV and atom and averaged over about 0.1 eV, is highest (0.70) at +1.00 eV. Within 1.5 eV of the Fermi level it is lowest (0.37) at −1.10 eV."]}, "run_times": {"this_property": ["Our DFT code, r²SCAN single point with density of states (10 atoms, 324 k-points, 1,792-point k-mesh for the density of states): 34 s on 16 vCPUs (AMD EPYC)."]}}